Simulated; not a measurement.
{"formula": "Cd2GeSiAs4", "space_group": "I-4", "property": "surface energy and band edges", "of": {"face": "(0 0 1)", "terminations": ["CdGe, with 2 As at 1.41 Å beneath it as cut", "2 As, with CdSi at 1.35 Å beneath it as cut"]}, "method": {"name": "r²SCAN+rVV10 on a slab", "program": "dft"}, "notes": ["The cut breaks 5.7 Cd–As (2.63 Å) and 5.7 Ge–As (2.44 Å) bonds per nm², for the two new faces together.", "The slab's two sides differ, so its energy and stress are their means, and any pair of numbers is in the order of the terminations.", "The slab is bare and stoichiometric. A learned potential (PET-OMat) chose its cut."], "caution": "Some of these results are doubtful; see the notes after them.", "values": {"mean_surface_energy_J_per_m2": null, "ionisation_energy_eV": null, "electron_affinity_eV": null}, "structure": {"cell": {"a": 5.927, "c": 11.061}, "sites": [["Cd", "2a", 0, 0, 0], ["Cd", "2c", 0, 0.5, 0.25], ["Ge", "2b", 0, 0, 0.5], ["Si", "2d", 0, 0.5, 0.75], ["As", "8g", 0.2158, 0.2557, 0.6278]], "relaxed_in": "r²SCAN+rVV10", "starting_structure": "a calculated one from the Open Quantum Materials Database", "slab": {"atoms": 64, "thickness_A": 22.1, "surface_cell": {"a": 8.38, "b": 8.38, "gamma": 90.0}}}, "ground_state": {"method": "r²SCAN+rVV10", "program": "dft", "energy_above_hull_meV_per_atom": 0, "magnetic_order": "none"}, "notes_on_the_results": {"notes": ["As cut, the slab has an electric field inside, from a polar cut or from charge that passes between its sides, and it wasn't relaxed. Another termination of this face needn't have one. Such a field tilts a slab's levels, and makes its energy depend on its thickness. So its figures are unreliable, and none is given as a value.", "The remaining notes are on the crystal's structure and ground state.", "At its size, the gap in r²SCAN+rVV10 is typically 20 to 40% too narrow, by our tests, and can be under half the real one."], "on_the_method": {"known_error": "None applies, since it gives no value."}}, "run_times": {"this_property": ["The learned potential PET-OMat, first guess at the structure, which DFT may not use (8 atoms): 14 s on 4 vCPUs (AMD EPYC).", "The learned potential PET-OMat, screening and relaxations of candidate slabs, 4 runs (at most 128 atoms): from 63 s (1 face) to 5.9 min (14 faces) on 16 vCPUs (AMD EPYC), summing to 9.6 min.", "r²SCAN+rVV10 single point, 31 runs: from 19 s (16 atoms, 105 k-points) to 5.2 min (96 atoms, 25 k-points, cell with vacuum) on 16 vCPUs, summing to 44 min.", "r²SCAN+rVV10 single point, 3 runs (8 atoms): from 23 s (225 k-points) to 34 s (175 k-points) on 4 vCPUs (AMD EPYC), summing to 88 s.", "r²SCAN+rVV10 relaxation in a fixed cell, 6 runs (cell with vacuum): from 52 s (24 atoms, 16 k-points, 7 steps) to 2.5 min (64 atoms, 8 k-points, 7 steps) on 16 vCPUs (AMD EPYC), summing to 10 min.", "r²SCAN+rVV10 single point with band energies, 3 runs (cell with vacuum): from 1.7 min (40 atoms, 25 k-points, bands at 20 k-points) to 6.7 min (64 atoms, 15 k-points, bands at 22 k-points) on 16 vCPUs (AMD EPYC), summing to 13 min.", "r²SCAN+rVV10 single point with band energies, 2 runs (8 atoms, bands at 1 k-point): 11 s (75 k-points) and 12 s (5×5×5 k-mesh) on 4 vCPUs (AMD EPYC).", "HSE06 single point with band energies (8 atoms, 75 k-points, bands at 2 k-points): 38 s on 16 vCPUs (AMD EPYC).", "HSE06 single point (24 atoms, 9 k-points, cell with vacuum): 7.2 min on 16 vCPUs (AMD EPYC).", "HSE06 single point, 2 runs (48 atoms, 6 k-points, cell with vacuum): 26 to 28 min each on 32 vCPUs (AMD EPYC).", "Together these used 51 vCPU-hours.", "These runs were for 8 cuts of its faces together."]}}